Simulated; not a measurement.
{"formula": "C14H16N2OPd", "space_group": "P-1", "property": "orbital make-up of the electronic states", "method": {"name": "r²SCAN+rVV10, with Löwdin's projections of the states", "program": "our DFT code", "known_error": "In our tests on 61 crystals, our DFT code and VASP agreed within 0.05 eV on a centre and 1 point on a share nine times in ten, but another choice of orbitals often changes a share by 10 to 60% of itself, and typically moves a centre by 0.1 eV, or by 0.3 for an early metal's d and 0.7 for a metal's p."}, "notes": ["Our DFT code projects the states on free atoms' orbitals, made orthogonal by Löwdin's method, and our own script averages over energy, so counts and shares are approximate.", "A shell's centre is the mean energy of the middle 80% of its filled states, over all its element's atoms, and its marks are the means around their 10% and 90% points. Its count includes its share of the bonds, so a formally empty shell has one too.", "What a shell has below the lowest energy that is counted, as in the 2s bands of N, O and F, is left out, so its count can be short.", "Energies are from the valence-band top, and states are counted down to −12 eV. A shell may have gaps between its marks, so its centre is a mean and needn't be a level. Weight in a distant band can pull a mark far out, and the centre too.", "The shares of the highest filled and the lowest empty state are means over any states that are degenerate with them. Those within 0.3 eV can differ, since a flatter band nearby can outweigh that state.", "The rest of the states lies in shells that aren't named, such as most elements' outer s, or in no orbital, as between the atoms. Most metals' empty p shells aren't projected on, so their neighbours' counts and shares take in part of that weight.", "The remaining notes are on the crystal's structure and ground state.", "In a crystal of molecules, the gap in r²SCAN+rVV10 was typically 35 to 45% narrower than by G₀W₀ in our tests."], "structure": {"cell": {"a": 7.501, "b": 9.011, "c": 9.397, "alpha": 82.63, "beta": 81.54, "gamma": 80.44}, "sites": [["N", "2i", 0.137, 0.0583, 0.3199], ["N", "2i", 0.3139, 0.8583, 0.5037], ["H", "2i", 0.0178, 0.5213, 0.6218], ["H", "2i", -0.0094, 0.8606, 0.1325], ["H", "2i", 0.0283, 0.107, 0.1271], ["H", "2i", 0.0724, 0.6205, 0.844], ["H", "2i", 0.145, 0.302, 0.5611], ["H", "2i", 0.1654, 0.7183, 0.0668], ["H", "2i", 0.1961, 0.9115, 0.0323], ["H", "2i", 0.2826, 0.1557, 0.6948], ["H", "2i", 0.3107, 0.2666, 0.9349], ["H", "2i", 0.2814, 0.5566, 0.2179], ["H", "2i", 0.3347, 0.4529, 0.9575], ["H", "2i", 0.3259, 0.5436, 0.4041], ["H", "2i", 0.4517, 0.9592, 0.8552], ["H", "2i", 0.4382, 0.6409, 0.5556], ["H", "2i", 0.5229, 0.3066, 0.9744], ["H", "2i", 0.4689, 0.3058, 0.2166], ["Pd", "2i", 0.2357, 0.8284, 0.3025], ["C", "2i", -0.0036, 0.3062, 0.2382], ["C", "2i", 0.0272, 0.3608, 0.3625], ["C", "2i", 0.0525, 0.1544, 0.2215], ["C", "2i", 0.114, 0.2621, 0.4652], ["C", "2i", 0.1388, 0.8268, 0.1125], ["C", "2i", 0.1695, 0.111, 0.4407], ["C", "2i", 0.2678, 0.0009, 0.5419], ["C", "2i", 0.3148, 0.0399, 0.6688], ["C", "2i", 0.3476, 0.6018, 0.2951], ["C", "2i", 0.4068, 0.348, 0.9156], ["C", "2i", 0.4102, 0.9299, 0.7579], ["C", "2i", 0.404, 0.7528, 0.5909], ["C", "2i", 0.4546, 0.7838, 0.7188], ["C", "2i", 0.4635, 0.3814, 0.7545], ["O", "2i", 0.3448, 0.3946, 0.6723]], "relaxed_in": "r²SCAN+rVV10", "starting_structure": "a measured one from the Crystallography Open Database"}, "values": {"filled_shells": {"N 2p": {"electrons_per_atom": 3.4, "centre_eV": -5.12, "lower_mark_eV": -9.4, "upper_mark_eV": -1.8}, "H 1s": {"electrons_per_atom": 0.7, "centre_eV": -5.73, "lower_mark_eV": -9.4, "upper_mark_eV": -3.3}, "Pd 4d": {"electrons_per_atom": 8.8, "centre_eV": -1.15, "lower_mark_eV": -4.5, "upper_mark_eV": -0.1}, "C 2p": {"electrons_per_atom": 2.7, "centre_eV": -5.12, "lower_mark_eV": -8.8, "upper_mark_eV": -1.7}, "O 2p": {"electrons_per_atom": 4.7, "centre_eV": -3.14, "lower_mark_eV": -6.8, "upper_mark_eV": -0.3}}, "shares_within_0.3_eV_of_the_valence_band_top_percent": {"Pd 4d": 56, "C 2p": 21, "O 2p": 9, "N 2p": 1, "H 1s": 1, "the rest": 13}, "shares_within_0.3_eV_of_the_conduction_band_bottom_percent": {"C 2p": 68, "N 2p": 24, "Pd 4d": 3, "the rest": 4}, "shares_of_the_highest_filled_state_percent": {"Pd 4d": 57, "C 2p": 22, "O 2p": 4, "N 2p": 1, "H 1s": 1, "the rest": 14}, "shares_of_the_lowest_empty_state_percent": {"C 2p": 63, "N 2p": 27, "Pd 4d": 4, "H 1s": 1, "the rest": 5}}, "ground_state": {"method": "r²SCAN+rVV10", "program": "our DFT code", "energy_above_hull_meV_per_atom": 189, "magnetic_order": "none"}, "run_times": {"this_property": ["Our DFT code, r²SCAN+rVV10 single point with density of states (68 atoms, 36 k-points, 336-point k-mesh for the density of states): 4.4 min on 16 vCPUs (Intel Xeon)."]}}